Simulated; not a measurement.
{"formula": "SnSb", "space_group": "Cmcm", "property": "Mössbauer parameters", "of": {"nucleus": "121Sb"}, "method": {"name": "r²SCAN+rVV10", "program": "dft", "known_error": "In our tests its isomer shifts missed 16 measured ones by 0.5 mm/s on average, and its quadrupole couplings missed 83 measured ones of various elements, three of them Sb's, by 10% in the median."}, "notes": ["The parameters are for atoms at rest. Velocities are for the γ ray of 37.13 keV. The coupling is eQVzz, for the ground level's tabulated quadrupole moment Q of −543 mb (Stone, IAEA, INDC(NDS)-0833, 2021).", "The isomer shift is against InSb, from the density at the nucleus by a straight line that is fitted to the measured shifts of 16 sites. In our tests that line put InSb itself at +0.47 mm/s, and not at zero. How well it ranks similar crystals hasn't been tested.", "Spin–orbit coupling is left out, which can move the gradients at and beside Sn and Sb. In our tests it moved some heavy elements' by next to nothing, and Bi's in Bi₂Se₃ by over half.", "Where the asymmetry is near 1, the signs and Vzz's axis say little."], "caution": "The crystal's structure or ground state is in some doubt; see the notes after the results.", "values": {"sites": {"Sb": {"isomer_shift_mm_per_s": -1.6, "quadrupole_coupling_mm_per_s": -6.25, "Vzz_1e21_V_per_m2": 14.3, "asymmetry": 0.82, "Vzz_axis": "along c (towards a neighbouring Sb)"}}}, "structure": {"cell": {"a": 5.98, "b": 6.683, "c": 5.96}, "sites": [["Sn", "4c", 0, 0.0371, 0.25], ["Sb", "4c", 0, 0.4675, 0.25]], "relaxed_in": "r²SCAN+rVV10", "starting_structure": "a calculated one from the Alexandria database"}, "ground_state": {"method": "r²SCAN+rVV10", "program": "dft", "energy_above_hull_meV_per_atom": 25, "magnetic_order": "none"}, "notes_on_the_results": {"notes": ["By Löwdin's projections, Sb's valence shell holds 1.69 s and 3.27 p electrons, of which the p orbital along the axis of Vzz holds 1.01 electrons, and the two across it 1.13 each on average. These counts move charge from anions to cations, so they compare only between sites with like neighbours, and to about 0.03 electron. In our tests an imbalance of under 0.2 electron followed the gradient poorly. In a few test crystals an s electron was worth about −19 mm/s of shift, and a p electron +1.", "The remaining notes are on the crystal's structure and ground state.", "The crystal lies 25 meV per atom above another structure of this formula, one built by analogy with a form of GeAs, in space group C2/m.", "Another structure of this formula, one from the Materials Project in space group Fm-3m, lies 19 meV per atom below the crystal."]}, "run_times": {"this_property": ["r²SCAN+rVV10 single point with electric field gradients, 2 runs (4 atoms): 12 s (3,240 k-points) and 17 s (8,664 k-points) on 16 vCPUs.", "r²SCAN+rVV10 single point (4 atoms, 1,936 k-points): 9 s on 16 vCPUs (AMD EPYC).", "Together these used 10 vCPU-minutes."]}}